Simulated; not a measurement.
{"formula": "Y2Rh5AgGe2", "space_group": "P4/mbm", "property": "orbital make-up of the electronic states", "method": {"name": "r²SCAN, with Löwdin's projections of the states", "program": "our DFT code", "known_error": "In our tests on 61 crystals, our DFT code and VASP agreed within 0.05 eV on a centre and 1 point on a share nine times in ten, but another choice of orbitals often changes a share by 10 to 60% of itself, and typically moves a centre by 0.1 eV, or by 0.3 for an early metal's d and 0.7 for a metal's p."}, "notes": ["Our DFT code projects the states on free atoms' orbitals, made orthogonal by Löwdin's method, and our own script averages over energy, so counts and shares are approximate.", "A shell's centre is the mean energy of the middle 80% of its filled states, over all its element's atoms, and its marks are the means around their 10% and 90% points. Its count includes its share of the bonds, so a formally empty shell has one too.", "Energies are from the Fermi level, and states are counted down to −12 eV, or −17 for Y 4d, Ge 4s and Ge 4p. A shell may have gaps between its marks, so its centre is a mean and needn't be a level. Weight in a distant band can pull a mark far out, and the centre too.", "Densities of states are of both spins, and are converged to about 5%, except beside narrow peaks and in dips. Those at the Fermi level are averaged over about 0.1 eV, so beside a steep edge they take in its tail.", "The rest of the states lies in shells that aren't named, such as most elements' outer s, or in no orbital, as between the atoms. Most metals' empty p shells aren't projected on, so their neighbours' counts and shares take in part of that weight.", "The d shell of Y is wide enough to take in part of the neighbours' states, so its weight in the filled states and at the Fermi level can be too high."], "values": {"filled_shells": {"Y 4d": {"electrons_per_atom": 2.0, "centre_eV": -2.9, "lower_mark_eV": -6.7, "upper_mark_eV": -0.8}, "Rh 4d": {"electrons_per_atom": 8.4, "centre_eV": -2.4, "lower_mark_eV": -4.6, "upper_mark_eV": -0.9}, "Ag 4d": {"electrons_per_atom": 9.8, "centre_eV": -4.41, "lower_mark_eV": -5.1, "upper_mark_eV": -2.4}, "Ge 4s": {"electrons_per_atom": 1.3, "centre_eV": -9.89, "lower_mark_eV": -10.8, "upper_mark_eV": -6.0}, "Ge 4p": {"electrons_per_atom": 2.7, "centre_eV": -4.14, "lower_mark_eV": -5.8, "upper_mark_eV": -1.3}}, "states_at_the_fermi_level_per_eV_per_atom": 0.42, "mean_states_per_eV_per_atom_in_ranges_from_the_fermi_level": {"−1.5 to 0 eV": 0.87, "−0.3 to 0 eV": 0.47, "0 to 0.3 eV": 0.28, "0 to 1.5 eV": 0.51}, "shares_at_the_fermi_level_percent": {"Rh 4d": 51, "Y 4d": 14, "Ge 4p": 11, "Ge 4s": 1, "Ag 4d": 1, "the rest": 21}, "states_at_the_fermi_level_per_eV_per_atom_of_its_element": {"Y 4d": 0.3, "Rh 4d": 0.43, "Ag 4d": 0.045, "Ge 4s": 0.03, "Ge 4p": 0.23}}, "structure": {"cell": {"a": 9.743, "c": 3.557}, "sites": [["Y", "4g", 0.1737, 0.6737, 0], ["Rh", "2c", 0, 0.5, 0.5], ["Rh", "8j", 0.0681, 0.2106, 0.5], ["Ag", "2a", 0, 0, 0], ["Ge", "4g", 0.3744, 0.8744, 0]], "relaxed_in": "r²SCAN", "starting_structure": "a calculated one from the Alexandria database"}, "ground_state": {"method": "r²SCAN", "program": "our DFT code", "energy_above_hull_meV_per_atom": 67, "magnetic_order": "none"}, "notes_on_the_results": {"notes": ["Within 1.5 eV of the Fermi level the density of states, per eV and atom and averaged over about 0.1 eV, is highest (1.60) at the lower end of that range. Within 1.5 eV of the Fermi level it is lowest (0.18) at +0.40 eV."]}, "run_times": {"this_property": ["Our DFT code, r²SCAN single point with density of states (20 atoms, 160 k-points, 882-point k-mesh for the density of states): 65 s on 16 vCPUs (Intel Xeon)."]}}